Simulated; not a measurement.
{"formula": "C14H6BiClN2O4", "space_group": "P-1", "property": "effective masses", "method": {"name": "r²SCAN+rVV10 without spin–orbit coupling or phonons, as the bare bands' conductivity masses, averaged over each edge's carriers at 300 K", "program": "The DFT code and BoltzTraP2 26.3.1"}, "notes": ["A carrier's mass is the harmonic mean over directions.", "The distance to the next band is the least at one k-point, among the states within 0.1 eV of the edge.", "A density-of-states mass gives the effective density of states at 300 K, and can lie under the conductivity mass where a band isn't parabolic.", "Spin–orbit coupling on its heavy atoms can change the masses markedly.", "Values are capped at 50 mₑ. A heavier mass is only rough, and the interpolation's noise can make it far too light.", "Coordinates of k are in the reciprocal axes of the conventional cell.", "The remaining notes are on the crystal's structure and ground state.", "The gap in r²SCAN+rVV10 is typically 20 to 30% too narrow, by our tests."], "caution": "Some of these results are doubtful; see the notes after them.", "values": {"electron_mass_mₑ": 6.2, "electron_masses_by_direction_mₑ": {"at 18° from [01−1]": 4.5, "at 14° from [011]": 5.5, "at 8° from the normal to the bc plane": 13}, "electron_density_of_states_mass_mₑ": 4.9, "effective_density_of_conduction_states_at_300_K_per_cm3": 2.8e+20, "conduction_bottom_at": "zone-boundary point k = (0.5, 0, −0.5)", "distance_to_the_next_conduction_band_eV": 0.07, "hole_mass_mₑ": 4.0, "hole_masses_by_direction_mₑ": {"at 7° from b": 1.9, "at 16° from [101]": 4.9, "at 12° from [10−1]": "over 50"}, "hole_density_of_states_mass_mₑ": 5.3, "effective_density_of_valence_states_at_300_K_per_cm3": 3e+20, "valence_top_at": "zone-boundary point k = (0.5, 0, −0.5)", "distance_to_the_next_valence_band_eV": 0.03}, "structure": {"cell": {"a": 8.599, "b": 8.983, "c": 9.752, "alpha": 110.34, "beta": 115.43, "gamma": 92.33}, "sites": [["Bi", "2i", 0.1267, 0.3091, 0.0251], ["C", "2i", 0.1542, 0.9264, 0.9367], ["C", "2i", 0.1452, 0.548, 0.4615], ["C", "2i", 0.1688, 0.7132, 0.5278], ["C", "2i", 0.2663, 0.7147, 0.2567], ["C", "2i", 0.2675, 0.3002, 0.4667], ["C", "2i", 0.282, 0.4698, 0.5304], ["C", "2i", 0.3393, 0.0107, 0.0744], ["C", "2i", 0.3316, 0.8143, 0.6669], ["C", "2i", 0.3676, 0.9857, 0.7357], ["C", "2i", 0.4111, 0.2372, 0.5356], ["C", "2i", 0.4314, 0.6558, 0.3311], ["C", "2i", 0.4675, 0.9265, 0.136], ["C", "2i", 0.4449, 0.5671, 0.6682], ["C", "2i", 0.4692, 0.7407, 0.7374], ["O", "2i", 0.0582, 0.0134, 0.8751], ["O", "2i", 0.1063, 0.7767, 0.8939], ["O", "2i", 0.1308, 0.6012, 0.1369], ["O", "2i", 0.2648, 0.8596, 0.31], ["N", "2i", 0.3724, 0.1718, 0.1356], ["N", "2i", 0.4168, 0.4961, 0.2665], ["H", "2i", 0.0225, 0.4729, 0.3529], ["H", "2i", 0.0647, 0.7701, 0.4713], ["H", "2i", 0.1451, 0.2194, 0.3615], ["H", "2i", 0.2656, 0.0481, 0.687], ["H", "2i", 0.4045, 0.1075, 0.4865], ["H", "2i", 0.4351, 0.7945, 0.081], ["Cl", "2i", 0.2504, 0.3595, 0.8475]], "relaxed_in": "r²SCAN+rVV10", "starting_structure": "a measured one from the Crystallography Open Database"}, "ground_state": {"method": "r²SCAN+rVV10", "program": "dft", "energy_above_hull_meV_per_atom": 195, "magnetic_order": "none"}, "notes_on_the_results": {"notes": ["Holes, whose edge lies at the zone-boundary point k = (0.5, 0, −0.5): 1.86 mₑ at 7° from b, 4.94 at 16° from [101] and 140 at 12° from [10−1], with a harmonic mean of 4.01. Their density-of-states mass, with all bands and valleys, is 5.29 mₑ. At the edge's own wavevector, the next band lies 0.39 eV lower. Among the states within 0.1 eV of the edge, that vertical distance falls to about 0.03 eV.", "HSE06 puts the valence top at zone-boundary point k = (0, 0, 0.5), so the holes' masses may differ from these.", "The remaining notes are on the crystal's structure and ground state.", "Its volume ends 7% smaller than in the measured structure from which it began. The calculation leaves out thermal and zero-point expansion."], "on_the_method": {"known_error": "We have no test on bands as narrow as its electrons' and holes', whose masses depend strongly on the functional, and whose real carriers often hop as small polarons."}}, "run_times": {"this_property": ["r²SCAN+rVV10 single point with band energies, 5 runs (56 atoms, 3×3×3 k-mesh): from 23 s (bands at 51 k-points) to 79 s (bands at 320 k-points) on 16 vCPUs (AMD EPYC), summing to 4.5 min.", "BoltzTraP2, band interpolation and Boltzmann transport (56 atoms, 8 bands, 379 irreducible k-points): 6 s on 4 vCPUs (AMD EPYC).", "Together these used 72 vCPU-minutes."]}}